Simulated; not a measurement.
{"series": "The ions of RhMeₙ, in the gas", "what_changes": "the number of Me ligands, n", "about": "These values are gathered from the members' own records, and the series may have further members that aren't given here. A pair of members is compared in the methods that have both. The methods disagree on it if two put it in opposite orders, each by more than any stated margin, and it's otherwise too close to tell if one is within that margin. Signs are counted likewise. A percentage is null where the mean size is within the margin. Agreement between methods doesn't show that they're right.", "quantities": [{"quantity": "the vertical ionisation energy, in eV", "methods_and_checks": ["Single points in PySCF, in a triple-zeta basis with diffuse functions (quadruple zeta for CCSD(T)), on ωB97X-D3(BJ) structures, with a shared spin–orbit shift and, unless the value is vertical, zero-point energy. A member may never have been made. The check that follows covers only the members that are marked as within it. On 24 measured vertical ionisation energies of transition metals' compounds (d⁰ and d¹⁰ halides and oxides, metallocenes and two carbonyls), ωB97M-V is off by a mean of 0.22 eV (2.3%), which passes the limit of 5% that was set beforehand, as do its trends."], "members": [{"member": "RhMe", "note": "In the reference determinant of CCSD(T), RhMe⁺ at the neutral's structure is a mixture of spins (⟨S²⟩ is 0.99, against 0.75 for a pure doublet), which makes CCSD(T) and B2GP-PLYP-D3(BJ) less sure. The singlet of RhMe lies too close to its triplet to be sure of its spin.", "ωB97M-V": 7.76, "PBE0-D3(BJ)": 7.99, "r²SCAN-D4": 8.08, "B2GP-PLYP-D3(BJ)": 8.1, "CCSD(T)": 7.94}, {"member": "RhMe2", "ωB97M-V": 8.08, "PBE0-D3(BJ)": 7.98, "r²SCAN-D4": 7.93, "B2GP-PLYP-D3(BJ)": 8.07, "CCSD(T)": 8.07}, {"member": "RhMe3", "ωB97M-V": 8.01, "PBE0-D3(BJ)": 7.89, "r²SCAN-D4": 7.84, "B2GP-PLYP-D3(BJ)": 8.03, "CCSD(T)": 8.05}], "agreement": {"margin": 0.05, "all methods": {"on_each_member's_sign": {"agree": 3, "disagree": 0}, "on_each_pair's_order": {"agree": 0, "disagree": 2, "too_close_to_tell": 1}}, "PBE0-D3(BJ) against ωB97M-V": {"on_each_member's_sign": {"agree": 3, "disagree": 0}, "on_each_pair's_order": {"agree": 1, "disagree": 1, "too_close_to_tell": 1}, "mean_difference": 0.00333, "mean_absolute_difference_as_percent_of_the_mean_size": 1.9, "mean_absolute_difference_in_changes_between_members_as_percent_of_their_mean_size": 109.4}, "r²SCAN-D4 against ωB97M-V": {"on_each_member's_sign": {"agree": 3, "disagree": 0}, "on_each_pair's_order": {"agree": 1, "disagree": 2}, "mean_difference": 0.0, "mean_absolute_difference_as_percent_of_the_mean_size": 2.7, "mean_absolute_difference_in_changes_between_members_as_percent_of_their_mean_size": 153.1}, "B2GP-PLYP-D3(BJ) against ωB97M-V": {"on_each_member's_sign": {"agree": 3, "disagree": 0}, "on_each_pair's_order": {"agree": 0, "disagree": 1, "too_close_to_tell": 2}, "mean_difference": 0.117, "mean_absolute_difference_as_percent_of_the_mean_size": 1.6, "mean_absolute_difference_in_changes_between_members_as_percent_of_their_mean_size": 109.4}, "CCSD(T) against ωB97M-V": {"on_each_member's_sign": {"agree": 3, "disagree": 0}, "on_each_pair's_order": {"agree": 2, "disagree": 0, "too_close_to_tell": 1}, "mean_difference": 0.07, "mean_absolute_difference_as_percent_of_the_mean_size": 1.0, "mean_absolute_difference_in_changes_between_members_as_percent_of_their_mean_size": 59.4}}}, {"quantity": "the adiabatic ionisation energy, in eV", "methods_and_checks": ["Single points in PySCF, in a triple-zeta basis with diffuse functions (quadruple zeta for CCSD(T)), on ωB97X-D3(BJ) structures, with a shared spin–orbit shift and, unless the value is vertical, zero-point energy. A member may never have been made. Each ion has the lowest form that any start reached. Other isomers weren't searched for, and may lie lower. The check that follows covers only the members that are marked as within it. On 23 measured adiabatic ionisation energies of transition metals' compounds (small oxides, carbonyls, Cp compounds and three monofluorides), ωB97M-V is off by a mean of 0.22 eV (2.9%), which passes the limit of 5% that was set beforehand, as do its trends."], "members": [{"member": "RhMe", "note": "The singlet of RhMe lies too close to its triplet to be sure of its spin. In the reference determinant of CCSD(T), RhMe⁺ is a mixture of spins (⟨S²⟩ is 0.96, against 0.75 for a pure doublet), which makes CCSD(T) and B2GP-PLYP-D3(BJ) less sure.", "ωB97M-V": 7.68, "PBE0-D3(BJ)": 7.9, "r²SCAN-D4": 7.99, "B2GP-PLYP-D3(BJ)": 8.0, "CCSD(T)": 7.86}, {"member": "RhMe2", "note": "The methods disagree on the spin of RhMe2⁺: the singlet is lower in ωB97M-V, by up to 0.06 eV. The relaxed RhMe2⁺ is taken as the triplet in every method.", "ωB97M-V": 8.02, "PBE0-D3(BJ)": 7.9, "r²SCAN-D4": 7.83, "B2GP-PLYP-D3(BJ)": 7.97, "CCSD(T)": 7.98}, {"member": "RhMe3", "ωB97M-V": 7.9, "PBE0-D3(BJ)": 7.73, "r²SCAN-D4": 7.63, "B2GP-PLYP-D3(BJ)": 7.86, "CCSD(T)": 7.89}], "agreement": {"margin": 0.05, "all methods": {"on_each_member's_sign": {"agree": 3, "disagree": 0}, "on_each_pair's_order": {"agree": 1, "disagree": 2}}, "PBE0-D3(BJ) against ωB97M-V": {"on_each_member's_sign": {"agree": 3, "disagree": 0}, "on_each_pair's_order": {"agree": 1, "disagree": 1, "too_close_to_tell": 1}, "mean_difference": -0.0233, "mean_absolute_difference_as_percent_of_the_mean_size": 2.2, "mean_absolute_difference_in_changes_between_members_as_percent_of_their_mean_size": 114.7}, "r²SCAN-D4 against ωB97M-V": {"on_each_member's_sign": {"agree": 3, "disagree": 0}, "on_each_pair's_order": {"agree": 1, "disagree": 2}, "mean_difference": -0.05, "mean_absolute_difference_as_percent_of_the_mean_size": 3.3, "mean_absolute_difference_in_changes_between_members_as_percent_of_their_mean_size": 170.6}, "B2GP-PLYP-D3(BJ) against ωB97M-V": {"on_each_member's_sign": {"agree": 3, "disagree": 0}, "on_each_pair's_order": {"agree": 1, "disagree": 1, "too_close_to_tell": 1}, "mean_difference": 0.0767, "mean_absolute_difference_as_percent_of_the_mean_size": 1.7, "mean_absolute_difference_in_changes_between_members_as_percent_of_their_mean_size": 108.8}, "CCSD(T) against ωB97M-V": {"on_each_member's_sign": {"agree": 3, "disagree": 0}, "on_each_pair's_order": {"agree": 2, "disagree": 0, "too_close_to_tell": 1}, "mean_difference": 0.0433, "mean_absolute_difference_as_percent_of_the_mean_size": 1.0, "mean_absolute_difference_in_changes_between_members_as_percent_of_their_mean_size": 64.7}}}, {"quantity": "the adiabatic electron affinity, in eV", "methods_and_checks": ["Single points in PySCF, in a triple-zeta basis with diffuse functions (quadruple zeta for CCSD(T)), on ωB97X-D3(BJ) structures, with a shared spin–orbit shift and, unless the value is vertical, zero-point energy. A member may never have been made. Each ion has the lowest form that any start reached. Other isomers weren't searched for, and may lie lower. The check that follows covers only the members that are marked as within it. On 36 measured adiabatic electron affinities of transition metals' compounds (mostly oxides and carbonyls, with only two halides), ωB97M-V is off by a mean of 0.20 eV (9.8%), which passes the limit of 12% that was set beforehand, as do its trends."], "members": [{"member": "RhMe", "note": "The singlet of RhMe lies too close to its triplet to be sure of its spin. In the reference determinant of CCSD(T), RhMe⁻ is a mixture of spins (⟨S²⟩ is 1.18, against 0.75 for a pure doublet), which makes CCSD(T) and B2GP-PLYP-D3(BJ) less sure.", "ωB97M-V": 0.8, "PBE0-D3(BJ)": 0.79, "r²SCAN-D4": 0.93, "B2GP-PLYP-D3(BJ)": 0.67, "CCSD(T)": 0.97}, {"member": "RhMe2", "ωB97M-V": 0.83, "PBE0-D3(BJ)": 0.82, "r²SCAN-D4": 0.97, "B2GP-PLYP-D3(BJ)": 1.08, "CCSD(T)": 1.09}, {"member": "RhMe3", "ωB97M-V": 0.48, "PBE0-D3(BJ)": 0.35, "r²SCAN-D4": 0.33, "B2GP-PLYP-D3(BJ)": 0.22, "CCSD(T)": 0.42}], "agreement": {"margin": 0.05, "all methods": {"on_each_member's_sign": {"agree": 3, "disagree": 0}, "on_each_pair's_order": {"agree": 2, "disagree": 0, "too_close_to_tell": 1}}, "PBE0-D3(BJ) against ωB97M-V": {"on_each_member's_sign": {"agree": 3, "disagree": 0}, "on_each_pair's_order": {"agree": 2, "disagree": 0, "too_close_to_tell": 1}, "mean_difference": -0.05, "mean_absolute_difference_as_percent_of_the_mean_size": 7.1, "mean_absolute_difference_in_changes_between_members_as_percent_of_their_mean_size": 34.3}, "r²SCAN-D4 against ωB97M-V": {"on_each_member's_sign": {"agree": 3, "disagree": 0}, "on_each_pair's_order": {"agree": 2, "disagree": 0, "too_close_to_tell": 1}, "mean_difference": 0.04, "mean_absolute_difference_as_percent_of_the_mean_size": 19.9, "mean_absolute_difference_in_changes_between_members_as_percent_of_their_mean_size": 82.9}, "B2GP-PLYP-D3(BJ) against ωB97M-V": {"on_each_member's_sign": {"agree": 3, "disagree": 0}, "on_each_pair's_order": {"agree": 2, "disagree": 0, "too_close_to_tell": 1}, "mean_difference": -0.0467, "mean_absolute_difference_as_percent_of_the_mean_size": 30.3, "mean_absolute_difference_in_changes_between_members_as_percent_of_their_mean_size": 145.7}, "CCSD(T) against ωB97M-V": {"on_each_member's_sign": {"agree": 3, "disagree": 0}, "on_each_pair's_order": {"agree": 2, "disagree": 0, "too_close_to_tell": 1}, "mean_difference": 0.123, "mean_absolute_difference_as_percent_of_the_mean_size": 23.2, "mean_absolute_difference_in_changes_between_members_as_percent_of_their_mean_size": 91.4}}}, {"quantity": "the peak of the total cross section for ionisation by electrons, in Å²", "methods_and_checks": ["The binary-encounter-Bethe (BEB) model, on PySCF's Hartree–Fock orbitals with its threshold moved to DFT's ionisation energy, or on G₀W₀'s levels from ωB97X-D3(BJ). Both have core potentials beyond Ne. On 1 measured peak cross section of a transition metal's compound, BEB on Hartree–Fock's levels is off by 0.30 Å² (2.0%), but that is too few to judge."], "members": [{"member": "RhMe", "note": "The singlet of RhMe lies too close to its triplet to be sure of its spin.", "BEB on Hartree–Fock's levels": 9.36, "BEB on G₀W₀'s levels": 11.3}, {"member": "RhMe2", "BEB on Hartree–Fock's levels": 12.4, "BEB on G₀W₀'s levels": 14.7}, {"member": "RhMe3", "BEB on Hartree–Fock's levels": 15.6, "BEB on G₀W₀'s levels": 18.1}], "agreement": {"BEB on G₀W₀'s levels against BEB on Hartree–Fock's levels": {"on_each_member's_sign": {"agree": 3, "disagree": 0}, "on_each_pair's_order": {"agree": 3, "disagree": 0}, "mean_difference": 2.25, "mean_absolute_difference_as_percent_of_the_mean_size": 18.0, "mean_absolute_difference_in_changes_between_members_as_percent_of_their_mean_size": 9.0}}}, {"quantity": "the mean static electronic polarisability, in Å³", "methods_and_checks": ["ωB97M-V without its VV10 term, in PySCF, with all electrons in x2c-TZVPPall and diffuse functions. The polarisability is the electronic part alone, from the dipole in small static fields. The check that follows covers only the members that are marked as within it. On 16 measured polarisabilities (of hydrides, halides, three metallocenes and OsO4), ωB97M-V is off by a mean of 0.31 Å³ (3.6%), which passes the limit of 6% that was set beforehand, as do its trends."], "members": [{"member": "RhMe", "note": "The singlet of RhMe lies too close to its triplet to be sure of its spin.", "ωB97M-V": 8.3}, {"member": "RhMe2", "ωB97M-V": 10.1}, {"member": "RhMe3", "ωB97M-V": 12.3}]}]}